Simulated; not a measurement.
{"subject": "Diffusion of Zn along the coincidence interface of Ru(0001) with N-terminated TiN(111)", "series": ["Solutes and the host's own atoms diffusing along the coincidence interface of Ru(0001) with N-terminated TiN(111), in which the moving element changes", "Diffusion of Zn along interfaces of Ru (hcp), in which the liner or cap changes"], "method": "Plane-wave PAW r²SCAN, at a cutoff of 510 eV, with no spin–orbit coupling, zero-point energy, tunnelling or entropy. The periodic cell has 187 sites and one defect, 10.8 Å from its images. Its size is fixed, as are the atoms at its second interface, 12.3 Å away through the Ru and 8.9 Å on the other side. The perfect crystal's cell has 96 sites, and meshes that are about as dense. A learned potential proposed the defect's forms and the hops between them, some of several atoms at once, from 4.5 Å into the Ru, where heights are negative, to 1.0 Å beyond the interface. The guest wasn't tried on the sites of the TiN or inside that, where it may lie lower. An optimiser of ours then relaxed on r²SCAN's forces the forms that might be lowest, and the forms and saddles of the lowest routes, aiming at 0.03 eV/Å, on 4 k-points and with a Gaussian smearing of 0.25 eV. Those runs had no spin. It passed by those of the host's hops that the potential, corrected by the case's DFT results, put about 0.3 eV or more under their route's top. For some lesser hop it found only a path that stays under the route's top, and no saddle. Hops in which atoms pass from site to site in a ring round the cell were left out. Each relaxed hop was traced from end to end, in steps that move no atom by more than about 1 Å, so a short one may have no points but its ends and its top. No frequencies were calculated. Each energy is a single point on 27 k-points, with a search for lower electronic states, extrapolated from a smearing of 0.15 eV. There the program solves a few k-points and interpolates to the rest, and the search's trials take a coarser mesh. The other methods are such single points on r²SCAN's deciding structures, on 27 k-points, scaled to their own volume of Ru: PBEsol (480 eV, lengths × 0.9954) and RPBE (480 eV, lengths × 1.0116). Lengths, charges and moments are r²SCAN's. A route is a chain of hops that carries Zn on without end, at least partly along the named direction, and its migration barrier is its highest point over that defect's lowest form. A guest and its vacancy or extra atom travel together, within about half the cell's width, so routes on which they part are left out. Each activation energy counts from the lowest state in its own cell, so where the interface binds the mover it can have a higher one than the crystal and still carry more. An activation energy adds the cost of forming that defect from the lowest state of Zn in the same cell, with the host's atoms taken from or given to the perfect crystal.", "known_errors": "In random cases without a gap, a second search, twice as hard and on another potential, changed the easiest direction's value by 0.03 eV on average (2% of the mean value), and by over 0.1 eV in 4 of 32, and the other direction's by 0.02 eV on average (1% of the mean value), and by over 0.1 eV in 3 of 32. In tests, mostly of metals' grain boundaries, a new search in a cell of about twice the area changed the easiest direction's value by 0.15 eV on average (8% of the mean value), and by over 0.1 eV in 7 of 12, and the other direction's by 0.13 eV on average (6% of the mean value), and by over 0.1 eV in 3 of 11. One ordered boundary or interface at 0 K isn't a real one, which is more disordered and has many routes.", "lab_check": "This sort missed its lab check, of activation energies along wires' interfaces. Differences between liners or caps were off by 0.39 eV, or 128% of their measured size. Real liners and caps are often amorphous, and ours are crystals.", "clean_interface": {"method": "r²SCAN", "surface_cells_of_wire_and_partner": [16, 13], "angle_between_their_shortest_lattice_vectors_deg": 13.9, "wire_strain_percent": 0, "partner_principal_strains_percent": [0.3, 0.3], "wire_thickness_A": 12.3, "partner_thickness_A": 8.9, "wire_atoms_in_a_full_layer": 16, "wire_atoms_added_at_the_interface": 0, "wires_outer_layers": [{"atoms": 16, "spacing_from_the_partners_first_layer_A": 1.81}], "pairs_across_the_interface": {"Ru-N": {"shortest_A": 2.0, "within_2.6_A": {"pairs_per_nm2": 23.7, "mean_A": 2.21}}, "Ru-Ti": {"shortest_A": 2.84, "within_3.67_A": {"pairs_per_nm2": 36.5, "mean_A": 3.27}}}, "work_of_separation_J_m2": 2.63, "work_of_parting_one_layer_within_the_wire_J_m2": 5.77, "found_by": "learned potentials' searches over translations and the number of the wire's atoms, with the lowest forms relaxed in r²SCAN. The orientation and termination were chosen, and the interface was kept sharp."}, "in_the_perfect_crystal": [{"defect": "Zn on a site", "searched": {"PET-MAD": {"starts": 5, "forms": 1}, "r²SCAN": {"forms": 1}}, "forms": [{"form": "A", "Zn": {"neighbours_A": {"Ru": [2.67, 2.67, 2.67, 2.67, 2.67, 2.67, 2.72, 2.72, 2.72, 2.72, 2.72, 2.73]}, "next_atom_beyond_those_A": 3.78, "Voronoi_volume_A3": 13.8, "from_the_nearest_Ru_site_A": 0.0, "Bader_charge_e": 0.32}, "over_the_lowest_form_eV": {"r²SCAN": 0.0}}], "lowest_form_over_the_lowest_state_of_Zn_here_eV": {"r²SCAN": 0.0, "PBEsol": 0.0, "RPBE": 0.0}}, {"defect": "Zn in place of Ru, with one Ru vacancy", "searched": {"PET-MAD": {"starts": 40, "forms": 10, "paths": 32}, "r²SCAN": {"forms": 8, "paths": 2, "further_tops_looked_at": 4}}, "forms": [{"form": "A", "Zn": {"neighbours_A": {"Ru": [2.63, 2.63, 2.67, 2.67, 2.69, 2.71, 2.71, 2.71, 2.71, 2.75, 2.75]}, "next_atom_beyond_those_A": 3.73, "Voronoi_volume_A3": 15.0, "from_the_nearest_Ru_site_A": 0.06, "Bader_charge_e": 0.3}, "emptiest_Ru_site_before_it_was_emptied": {"neighbours_A": {"Ru": [2.64, 2.64, 2.64, 2.64, 2.64, 2.64, 2.7, 2.7, 2.7, 2.7, 2.7, 2.7]}, "next_atom_beyond_those_A": 3.78, "Voronoi_volume_A3": 13.5}, "nearest_atom_to_that_site_now_A": 2.58, "Zn_to_that_A": 2.58, "over_the_lowest_form_eV": {"r²SCAN": 0.0}}, {"form": "B", "Zn": {"neighbours_A": {"Ru": [2.65, 2.65, 2.65, 2.65, 2.68, 2.68, 2.69, 2.71, 2.74, 2.75, 2.8]}, "next_atom_beyond_those_A": 3.72, "Voronoi_volume_A3": 15.0, "from_the_nearest_Ru_site_A": 0.05, "Bader_charge_e": 0.29}, "emptiest_Ru_site_before_it_was_emptied": {"neighbours_A": {"Ru": [2.64, 2.64, 2.64, 2.64, 2.64, 2.64, 2.7, 2.7, 2.7, 2.7, 2.7, 2.7]}, "next_atom_beyond_those_A": 3.78, "Voronoi_volume_A3": 13.5}, "nearest_atom_to_that_site_now_A": 2.61, "Zn_to_that_A": 2.65, "over_the_lowest_form_eV": {"r²SCAN": 0.06}}], "lowest_form_over_the_lowest_state_of_Zn_here_eV": {"r²SCAN": 2.55, "PBEsol": 2.76, "RPBE": 2.39}, "main_hops": [{"hop": 1, "between_forms": ["A", "A"], "atoms_that_move_A": [["Zn", 2.51]], "Zn_at_the_top": {"neighbours_A": {"Ru": [2.44, 2.44, 2.44, 2.44]}, "next_atom_beyond_those_A": 2.98, "Voronoi_volume_A3": 17.3, "Bader_charge_e": 0.37}, "top_over_its_two_ends_eV": {"r²SCAN": [0.93, 0.93]}, "top_over_the_lowest_form_eV": {"r²SCAN": 0.93}}, {"hop": 2, "between_forms": ["A", "B"], "atoms_that_move_A": [["Ru", 2.63]], "Ru_at_the_top": {"neighbours_A": {"Ru": [2.43, 2.43, 2.46], "Zn": [2.5]}, "next_atom_beyond_those_A": 2.95, "Voronoi_volume_A3": 17.3, "Bader_charge_e": 0.01}, "top_over_its_two_ends_eV": {"r²SCAN": [2.16, 2.1]}, "top_over_the_lowest_form_eV": {"r²SCAN": 2.16}}], "lowest_route_in_any_direction": {"hops_in_a_repeat": 6, "repeat_A": 4.26, "highest_hop": 2, "migration_barrier_eV": {"r²SCAN": 2.16, "PBEsol": 2.23, "RPBE": 2.02}}}, {"defect": "Zn as an interstitial, or on a site beside an interstitial Ru atom", "not_calculated": "The learned potential put this defect's forms, and any routes that it found, over 1 eV above another's."}], "at_the_interface": [{"defect": "Zn on a site", "searched": {"PET-MAD": {"starts": 28, "forms": 12}, "r²SCAN": {"forms": 2}}, "forms": [{"form": "A", "Zn": {"height_A": -0.86, "neighbours_A": {"N": [2.29, 2.33]}, "next_atom_beyond_those_A": 2.63, "Voronoi_volume_A3": 13.0, "from_the_nearest_Ru_site_A": 0.09, "Bader_charge_e": 0.64}, "over_the_lowest_form_eV": {"r²SCAN": 0.0}}], "lowest_form_over_the_lowest_state_of_Zn_here_eV": {"r²SCAN": 0.0, "PBEsol": 0.0, "RPBE": 0.0}}, {"defect": "Zn in place of Ru, with one Ru vacancy", "searched": {"PET-MAD": {"starts": 288, "forms": 265, "paths": 243}, "r²SCAN": {"forms": 20, "paths": 13, "further_tops_looked_at": 2}}, "forms": [{"form": "A", "Zn": {"height_A": -0.83, "neighbours_A": {"N": [2.22, 2.29]}, "next_atom_beyond_those_A": 2.63, "Voronoi_volume_A3": 13.8, "from_the_nearest_Ru_site_A": 0.11, "Bader_charge_e": 0.63}, "emptiest_Ru_site_before_it_was_emptied": {"height_A": -0.82, "neighbours_A": {"N": [2.2, 2.25]}, "next_atom_beyond_those_A": 2.6, "Voronoi_volume_A3": 12.6}, "nearest_atom_to_that_site_now_A": 2.3, "Zn_to_that_A": 2.68, "over_the_lowest_form_eV": {"r²SCAN": 0.0}}, {"form": "B", "Zn": {"height_A": -0.84, "neighbours_A": {"N": [2.08, 2.47], "Ru": [2.64, 2.65, 2.66, 2.67, 2.72, 2.75, 2.75, 2.83]}, "next_atom_beyond_those_A": 2.88, "Voronoi_volume_A3": 13.7, "from_the_nearest_Ru_site_A": 0.14, "Bader_charge_e": 0.61}, "emptiest_Ru_site_before_it_was_emptied": {"height_A": -0.82, "neighbours_A": {"N": [2.2, 2.25]}, "next_atom_beyond_those_A": 2.6, "Voronoi_volume_A3": 12.6}, "nearest_atom_to_that_site_now_A": 2.28, "Zn_to_that_A": 2.72, "over_the_lowest_form_eV": {"r²SCAN": 0.04}}, {"form": "C", "Zn": {"height_A": -0.84, "neighbours_A": {"N": [2.11, 2.52, 2.77], "Ru": [2.6, 2.67, 2.67, 2.71, 2.72, 2.81, 2.82]}, "next_atom_beyond_those_A": 2.9, "Voronoi_volume_A3": 14.0, "from_the_nearest_Ru_site_A": 0.28, "Bader_charge_e": 0.63}, "emptiest_Ru_site_before_it_was_emptied": {"height_A": -0.82, "neighbours_A": {"N": [2.2, 2.25]}, "next_atom_beyond_those_A": 2.6, "Voronoi_volume_A3": 12.6}, "nearest_atom_to_that_site_now_A": 2.26, "Zn_to_that_A": 2.51, "over_the_lowest_form_eV": {"r²SCAN": 0.05}}, {"form": "D", "Zn": {"height_A": -0.85, "neighbours_A": {"N": [2.01]}, "next_atom_beyond_those_A": 2.59, "Voronoi_volume_A3": 14.2, "from_the_nearest_Ru_site_A": 0.17, "Bader_charge_e": 0.6}, "emptiest_Ru_site_before_it_was_emptied": {"height_A": -0.91, "neighbours_A": {"N": [2.09]}, "next_atom_beyond_those_A": 2.56, "Voronoi_volume_A3": 12.6}, "nearest_atom_to_that_site_now_A": 2.11, "Zn_to_that_A": 2.54, "over_the_lowest_form_eV": {"r²SCAN": 0.51}}, {"form": "E", "Zn": {"height_A": -0.88, "neighbours_A": {"N": [2.03]}, "next_atom_beyond_those_A": 2.59, "Voronoi_volume_A3": 13.8, "from_the_nearest_Ru_site_A": 0.09, "Bader_charge_e": 0.58}, "emptiest_Ru_site_before_it_was_emptied": {"height_A": -0.91, "neighbours_A": {"N": [2.09]}, "next_atom_beyond_those_A": 2.56, "Voronoi_volume_A3": 12.6}, "nearest_atom_to_that_site_now_A": 2.1, "Zn_to_that_A": 2.63, "over_the_lowest_form_eV": {"r²SCAN": 0.53}}, {"form": "F", "Zn": {"height_A": -0.88, "neighbours_A": {"N": [2.02]}, "next_atom_beyond_those_A": 2.6, "Voronoi_volume_A3": 14.0, "from_the_nearest_Ru_site_A": 0.1, "Bader_charge_e": 0.59}, "emptiest_Ru_site_before_it_was_emptied": {"height_A": -0.93, "neighbours_A": {"N": [2.1]}, "next_atom_beyond_those_A": 2.55, "Voronoi_volume_A3": 12.7}, "nearest_atom_to_that_site_now_A": 2.1, "Zn_to_that_A": 2.61, "over_the_lowest_form_eV": {"r²SCAN": 0.54}}, {"form": "G", "Zn": {"height_A": -0.86, "neighbours_A": {"N": [2.06]}, "next_atom_beyond_those_A": 2.62, "Voronoi_volume_A3": 13.0, "from_the_nearest_Ru_site_A": 0.09, "Bader_charge_e": 0.59}, "emptiest_Ru_site_before_it_was_emptied": {"height_A": -0.93, "neighbours_A": {"N": [2.1]}, "next_atom_beyond_those_A": 2.55, "Voronoi_volume_A3": 12.7}, "nearest_atom_to_that_site_now_A": 2.11, "Zn_to_that_A": 4.61, "over_the_lowest_form_eV": {"r²SCAN": 0.56}}], "lowest_form_over_the_lowest_state_of_Zn_here_eV": {"r²SCAN": 0.77, "PBEsol": 1.05, "RPBE": 0.64}, "main_hops": [{"hop": 1, "between_forms": ["F", "E"], "atoms_that_move_A": [["Zn", 2.53]], "Zn_at_the_top": {"height_A": -0.78, "neighbours_A": {"N": [2.02, 2.4], "Ru": [2.45, 2.48, 2.5]}, "next_atom_beyond_those_A": 2.9, "Voronoi_volume_A3": 15.1, "Bader_charge_e": 0.67}, "top_over_its_two_ends_eV": {"r²SCAN": [0.41, 0.43]}, "top_over_the_lowest_form_eV": {"r²SCAN": 0.95}}, {"hop": 2, "between_forms": ["one that isn't listed", "F"], "atoms_that_move_A": [["Ru", 2.64]], "Ru_at_the_top": {"height_A": -0.94, "neighbours_A": {"N": [1.94]}, "next_atom_beyond_those_A": 2.38, "Voronoi_volume_A3": 15.8, "Bader_charge_e": 0.33, "moment_muB": 1.0}, "top_over_the_lowest_form_eV": {"r²SCAN": 2.32}}, {"hop": 3, "between_forms": ["D", "G"], "atoms_that_move_A": [["Ru", 2.71]], "Ru_at_the_top": {"height_A": -0.8, "neighbours_A": {"N": [2.01]}, "next_atom_beyond_those_A": 2.45, "Voronoi_volume_A3": 15.1, "Bader_charge_e": 0.39, "moment_muB": 0.94}, "top_over_its_two_ends_eV": {"r²SCAN": [1.85, 1.8]}, "top_over_the_lowest_form_eV": {"r²SCAN": 2.36}}], "lowest_route_along_[2-1-10]": {"hops_in_a_repeat": 22, "repeat_A": {"[2-1-10]": 5.41, "[01-10]": 9.37}, "highest_hop": 3, "migration_barrier_eV": {"r²SCAN": 2.36, "PBEsol": 2.58, "RPBE": 2.28}}, "lowest_route_along_[01-10]": {"hops_in_a_repeat": 22, "repeat_A": {"[2-1-10]": 5.41, "[01-10]": 9.37}, "highest_hop": 3, "migration_barrier_eV": {"r²SCAN": 2.36, "PBEsol": 2.58, "RPBE": 2.28}}}, {"defect": "Zn as an interstitial, or on a site beside an interstitial Ru atom", "not_calculated": "The learned potential put this defect's forms, and any routes that it found, over 1 eV above another's."}], "result": {"in the perfect crystal": {"carried_in_r²SCAN_by": "Zn in place of Ru, with one Ru vacancy", "activation_energy_eV": {"r²SCAN": 4.71, "PBEsol": 4.98, "RPBE": 4.41}}, "along [2-1-10]": {"carried_in_r²SCAN_by": "Zn in place of Ru, with one Ru vacancy", "activation_energy_eV": {"r²SCAN": 3.13, "PBEsol": 3.63, "RPBE": 2.92}}, "along [01-10]": {"carried_in_r²SCAN_by": "Zn in place of Ru, with one Ru vacancy", "activation_energy_eV": {"r²SCAN": 3.13, "PBEsol": 3.63, "RPBE": 2.92}}, "easiest_top_over_the_lowest_state_in_the_perfect_crystal_eV": {"r²SCAN": 2.26, "PBEsol": 2.77, "RPBE": 2.07}, "easiest_direction_less_the_perfect_crystal_eV": {"r²SCAN": -1.58, "PBEsol": -1.36, "RPBE": -1.49}, "with_the_segregation_energy_counted": {"about": "That difference plus the segregation energy is the change in the activation energy of the flux of Zn, while it's dilute and in equilibrium with the perfect crystal. A strongly bound one soon fills its sites, and then gains less.", "easiest_direction_less_the_perfect_crystal_eV": {"r²SCAN": -2.46, "PBEsol": -2.22, "RPBE": -2.33}, "agreement": "The methods agree on the sign. In r²SCAN, PBEsol and RPBE that flux has a lower activation energy along the interface. They span 0.24 eV, or 10% of the largest."}, "log10_rates": {"about": "The common logarithm of (kT/h) exp(−E/kT), per second, with that activation energy as E. The prefactor is assumed, and entropies and correlation are left out, so it may be off by a few powers of ten.", "at_100_C": {"easiest direction": {"r²SCAN": -29.4, "PBEsol": -36.1, "RPBE": -26.5, "spread": 9.6}, "perfect crystal": {"r²SCAN": -50.7, "PBEsol": -54.4, "RPBE": -46.7, "spread": 7.7}}, "at_400_C": {"easiest direction": {"r²SCAN": -10.3, "PBEsol": -14.0, "RPBE": -8.7, "spread": 5.3}, "perfect crystal": {"r²SCAN": -22.1, "PBEsol": -24.1, "RPBE": -19.9, "spread": 4.2}}}}, "structures": {"of": "Zn in place of Ru, with one Ru vacancy, at the interface, relaxed in r²SCAN", "cell_A": [[10.8172, 0.0, 0.0], [-5.4086, 9.368, 0.0], [0.0, 0.0, 21.232]], "interface_at_z_A": 10.62, "symbols": "Ti Ti Ti Ti Ti Ti Ti Ti Ti Ti Ti Ti Ti N N N N N N N N N N N N N Ru Ru Ru Ru Ru Ru Ru Ru Ru Ru Ru Ru Ru Ru Ru Ru N N N N N N N N N N N N N Ti Ti Ti Ti Ti Ti Ti Ti Ti Ti Ti Ti Ti N N N N N N N N N N N N N Ti Ti Ti Ti Ti Ti Ti Ti Ti Ti Ti Ti Ti N N N N N N N N N N N N N Ru Ru Ru Ru Ru Ru Ru Ru Ru Ru Ru Ru Ru Ru Ru Ru Ru Ru Ru Ru Ru Ru Ru Ru Ru Ru Ru Ru Ru Ru Ru Ru Ru Ru Ru Ru Ru Ru Ru Ru Ru Ru Ru Ru Ru Ru Ru Ru Ru Ru Ru Ru Ru Ru Ru Ru Ru Ru Ru Ru Ru Ru Ru Ru Ru Ru Ru Ru Ru Ru Ru Ru Ru Ru Ru Ru Ru Ru Zn", "lowest_form_A": [[7.05, 2.64, 17.57], [9.14, 0.45, 17.53], [-0.86, 3.33, 17.61], [5.87, 7.68, 17.61], [1.25, 1.21, 17.66], [2.05, 4.12, 17.53], [-2.89, 5.52, 17.57], [-2.04, 8.42, 17.53], [4.15, 1.97, 17.61], [5.0, 4.84, 17.57], [-0.01, 6.27, 17.53], [0.85, 9.13, 17.53], [2.9, 6.96, 17.53], [8.69, 2.13, 18.5], [5.36, 9.35, 18.65], [0.83, 2.95, 18.65], [-3.27, 7.19, 18.5], [2.96, 0.7, 18.65], [3.74, 3.67, 18.5], [-1.24, 5.04, 18.5], [-0.4, 7.94, 18.65], [5.81, 1.44, 18.5], [6.66, 4.33, 18.43], [1.65, 5.78, 18.65], [2.5, 8.64, 18.65], [4.58, 6.51, 18.5], [-4.25, 8.99, 20.37], [-0.08, 2.08, 20.37], [-1.44, 4.42, 20.41], [-2.9, 6.71, 20.42], [-1.46, 8.97, 20.31], [2.67, 1.92, 20.37], [1.29, 4.35, 20.31], [-0.12, 6.71, 20.39], [1.29, 9.0, 20.39], [5.38, 1.93, 20.41], [3.97, 4.24, 20.42], [2.57, 6.64, 20.39], [3.92, 9.04, 20.31], [8.09, 2.05, 20.42], [6.66, 4.33, 20.43], [5.22, 6.63, 20.41], [-3.32, 7.27, 11.56], [-1.23, 5.11, 11.49], [-0.38, 7.98, 11.44], [0.87, 2.93, 11.63], [1.66, 5.83, 11.48], [2.49, 8.68, 11.52], [2.93, 0.73, 11.61], [3.74, 3.68, 11.48], [4.56, 6.56, 11.49], [10.8, 0.06, 11.64], [5.84, 1.46, 11.48], [6.72, 4.34, 11.41], [8.75, 2.2, 11.58], [6.21, 6.03, 12.4], [8.35, 3.9, 12.5], [-1.66, 6.8, 12.55], [-0.39, 1.75, 12.51], [0.44, 4.63, 12.54], [1.26, 7.48, 12.59], [-3.76, 8.94, 12.51], [2.54, 2.42, 12.51], [3.35, 5.31, 12.53], [4.14, 8.21, 12.54], [4.61, 0.27, 12.56], [5.44, 3.17, 12.45], [7.52, 1.0, 12.54], [-2.9, 5.55, 13.81], [-0.82, 3.39, 13.86], [0.0, 6.27, 13.83], [1.26, 1.23, 13.89], [2.09, 4.12, 13.84], [2.93, 7.0, 13.83], [-2.07, 8.44, 13.86], [4.17, 1.97, 13.83], [5.01, 4.84, 13.8], [5.84, 7.71, 13.85], [0.84, 9.16, 13.83], [7.08, 2.68, 13.82], [9.16, 0.51, 13.87], [6.66, 4.36, 14.99], [8.74, 2.18, 15.05], [-1.21, 5.08, 15.04], [5.41, 9.39, 15.08], [0.84, 2.91, 15.07], [1.68, 5.81, 15.04], [-3.32, 7.23, 15.04], [2.92, 0.74, 15.07], [3.75, 3.63, 15.04], [4.57, 6.53, 15.03], [-0.4, 7.94, 15.04], [5.82, 1.46, 15.04], [2.48, 8.67, 15.04], [8.33, 3.86, 16.21], [-0.4, 1.7, 16.28], [0.42, 4.58, 16.26], [-3.75, 8.92, 16.28], [2.5, 2.41, 16.28], [3.33, 5.3, 16.23], [-1.66, 6.75, 16.24], [4.58, 0.26, 16.26], [5.41, 3.14, 16.21], [6.24, 6.03, 16.21], [1.25, 7.46, 16.26], [7.5, 0.98, 16.24], [4.16, 8.18, 16.25], [-0.11, 0.43, 1.21], [-1.44, 2.77, 1.24], [-2.82, 5.11, 1.25], [-4.18, 7.45, 1.24], [2.59, 0.41, 1.21], [1.26, 2.76, 1.21], [-0.09, 5.1, 1.23], [-1.46, 7.44, 1.22], [5.29, 0.41, 1.22], [3.95, 2.74, 1.24], [2.6, 5.1, 1.21], [1.25, 7.44, 1.21], [8.01, 0.42, 1.21], [6.66, 2.76, 1.26], [5.3, 5.09, 1.25], [3.94, 7.46, 1.22], [3.94, 8.99, 3.34], [8.01, 1.97, 3.36], [6.65, 4.31, 3.37], [5.29, 6.64, 3.35], [-4.17, 8.99, 3.36], [-0.11, 1.97, 3.36], [-1.46, 4.32, 3.37], [-2.82, 6.65, 3.37], [-1.46, 8.98, 3.35], [2.6, 1.96, 3.36], [1.25, 4.31, 3.35], [-0.11, 6.65, 3.35], [1.24, 8.99, 3.36], [5.31, 1.96, 3.37], [3.95, 4.3, 3.37], [2.6, 6.64, 3.36], [8.0, 0.38, 5.5], [6.64, 2.73, 5.53], [5.29, 5.08, 5.52], [3.95, 7.41, 5.52], [-0.11, 0.38, 5.5], [-1.47, 2.73, 5.5], [-2.82, 5.07, 5.52], [-4.17, 7.42, 5.5], [2.59, 0.4, 5.5], [1.23, 2.73, 5.5], [-0.12, 5.07, 5.53], [-1.46, 7.42, 5.53], [5.3, 0.39, 5.52], [3.94, 2.74, 5.51], [2.59, 5.07, 5.52], [1.24, 7.42, 5.53], [3.95, 8.96, 7.6], [7.98, 1.93, 7.62], [6.62, 4.31, 7.62], [5.29, 6.6, 7.64], [-4.16, 8.96, 7.6], [-0.12, 1.93, 7.6], [-1.5, 4.27, 7.66], [-2.83, 6.6, 7.66], [-1.46, 8.97, 7.63], [2.58, 1.94, 7.6], [1.23, 4.28, 7.62], [-0.11, 6.62, 7.65], [1.23, 8.96, 7.67], [5.3, 1.95, 7.64], [3.98, 4.29, 7.65], [2.6, 6.61, 7.67], [8.05, 0.22, 9.7], [4.01, 7.34, 9.71], [-0.08, 0.32, 9.66], [-1.51, 2.61, 9.68], [-2.77, 5.05, 9.84], [-4.08, 7.43, 9.71], [2.62, 0.44, 9.65], [1.17, 2.73, 9.65], [-0.17, 5.03, 9.69], [-1.42, 7.43, 9.69], [5.3, 0.37, 9.77], [3.85, 2.77, 9.72], [2.5, 5.07, 9.73], [1.23, 7.38, 9.73], [6.56, 2.83, 9.79]], "top_of_the_easiest_route_A": [[7.05, 2.64, 17.57], [9.14, 0.45, 17.53], [-0.86, 3.33, 17.61], [5.87, 7.68, 17.61], [1.25, 1.21, 17.66], [2.05, 4.12, 17.53], [-2.89, 5.52, 17.57], [-2.04, 8.42, 17.53], [4.15, 1.97, 17.61], [5.0, 4.84, 17.57], [-0.01, 6.27, 17.53], [0.85, 9.13, 17.53], [2.9, 6.96, 17.53], [8.69, 2.13, 18.5], [5.36, 9.35, 18.65], [0.83, 2.95, 18.65], [-3.27, 7.19, 18.5], [2.96, 0.7, 18.65], [3.74, 3.67, 18.5], [-1.24, 5.04, 18.5], [-0.4, 7.94, 18.65], [5.81, 1.44, 18.5], [6.66, 4.33, 18.43], [1.65, 5.78, 18.65], [2.5, 8.64, 18.65], [4.58, 6.51, 18.5], [-4.25, 8.99, 20.37], [-0.08, 2.08, 20.37], [-1.44, 4.42, 20.41], [-2.9, 6.71, 20.42], [-1.46, 8.97, 20.31], [2.67, 1.92, 20.37], [1.29, 4.35, 20.31], [-0.12, 6.71, 20.39], [1.29, 9.0, 20.39], [5.38, 1.93, 20.41], [3.97, 4.24, 20.42], [2.57, 6.64, 20.39], [3.92, 9.04, 20.31], [8.09, 2.05, 20.42], [6.66, 4.33, 20.43], [5.22, 6.63, 20.41], [-3.36, 7.24, 11.61], [-1.23, 5.1, 11.47], [-0.39, 7.93, 11.44], [0.86, 2.92, 11.6], [1.64, 5.86, 11.39], [2.45, 8.65, 11.5], [2.92, 0.7, 11.62], [3.74, 3.6, 11.56], [4.58, 6.48, 11.52], [10.76, 0.01, 11.6], [5.88, 1.42, 11.46], [6.71, 4.35, 11.36], [8.76, 2.18, 11.59], [6.19, 6.03, 12.54], [8.37, 3.89, 12.53], [-1.67, 6.78, 12.53], [-0.39, 1.72, 12.5], [0.46, 4.63, 12.52], [1.24, 7.47, 12.63], [-3.78, 8.91, 12.5], [2.51, 2.4, 12.49], [3.28, 5.28, 12.47], [4.11, 8.18, 12.52], [4.6, 0.25, 12.55], [5.43, 3.1, 12.48], [7.52, 0.98, 12.57], [-2.91, 5.53, 13.82], [-0.83, 3.38, 13.84], [-0.01, 6.26, 13.83], [1.25, 1.21, 13.88], [2.08, 4.1, 13.83], [2.91, 6.97, 13.82], [-2.07, 8.43, 13.85], [4.17, 1.94, 13.83], [5.0, 4.8, 13.82], [5.82, 7.69, 13.85], [0.83, 9.15, 13.84], [7.07, 2.66, 13.81], [9.15, 0.48, 13.85], [6.67, 4.32, 15.01], [8.73, 2.16, 15.04], [-1.22, 5.07, 15.04], [5.4, 9.36, 15.06], [0.82, 2.89, 15.06], [1.67, 5.79, 15.04], [-3.32, 7.21, 15.04], [2.92, 0.73, 15.06], [3.75, 3.62, 15.02], [4.55, 6.5, 15.04], [-0.4, 7.92, 15.05], [5.83, 1.43, 15.04], [2.48, 8.65, 15.04], [8.33, 3.85, 16.21], [-0.4, 1.69, 16.28], [0.42, 4.57, 16.26], [-3.75, 8.91, 16.28], [2.49, 2.4, 16.28], [3.32, 5.29, 16.24], [-1.66, 6.74, 16.24], [4.58, 0.25, 16.26], [5.4, 3.13, 16.21], [6.24, 6.02, 16.21], [1.25, 7.45, 16.26], [7.5, 0.97, 16.24], [4.16, 8.17, 16.26], [-0.11, 0.44, 1.21], [-1.44, 2.77, 1.24], [-2.82, 5.11, 1.25], [-4.18, 7.46, 1.24], [2.59, 0.42, 1.21], [1.26, 2.76, 1.21], [-0.09, 5.11, 1.22], [-1.46, 7.45, 1.21], [5.29, 0.42, 1.22], [3.95, 2.75, 1.24], [2.6, 5.11, 1.23], [1.25, 7.45, 1.2], [8.01, 0.43, 1.22], [6.66, 2.77, 1.25], [5.3, 5.1, 1.25], [3.95, 7.46, 1.23], [3.95, 9.02, 3.34], [8.01, 1.99, 3.36], [6.66, 4.33, 3.36], [5.3, 6.65, 3.38], [-4.17, 9.01, 3.37], [-0.1, 1.99, 3.37], [-1.46, 4.34, 3.35], [-2.82, 6.67, 3.35], [-1.46, 9.0, 3.35], [2.6, 1.98, 3.38], [1.25, 4.32, 3.35], [-0.11, 6.66, 3.35], [1.25, 9.02, 3.35], [5.31, 1.98, 3.37], [3.96, 4.32, 3.38], [2.6, 6.67, 3.36], [8.01, 0.42, 5.53], [6.65, 2.76, 5.51], [5.31, 5.11, 5.54], [3.95, 7.44, 5.51], [-0.1, 0.41, 5.5], [-1.46, 2.76, 5.5], [-2.8, 5.1, 5.52], [-4.16, 7.44, 5.5], [2.6, 0.43, 5.5], [1.24, 2.77, 5.51], [-0.1, 5.1, 5.52], [-1.46, 7.44, 5.51], [5.3, 0.43, 5.52], [3.95, 2.78, 5.52], [2.6, 5.11, 5.52], [1.22, 7.46, 5.47], [3.99, 8.97, 7.59], [7.98, 1.96, 7.63], [6.7, 4.3, 7.66], [5.28, 6.66, 7.7], [-4.14, 8.99, 7.6], [-0.12, 1.96, 7.59], [-1.44, 4.32, 7.65], [-2.81, 6.63, 7.63], [-1.46, 9.0, 7.59], [2.6, 1.99, 7.61], [1.29, 4.32, 7.63], [-0.06, 6.65, 7.67], [1.25, 9.0, 7.63], [5.31, 2.0, 7.64], [3.93, 4.41, 7.74], [2.56, 6.69, 7.55], [6.59, 2.72, 9.8], [5.54, 5.08, 9.78], [0.0, 0.37, 9.66], [-1.51, 2.62, 9.68], [-2.63, 5.04, 9.83], [-4.0, 7.43, 9.71], [2.66, 0.48, 9.64], [1.16, 2.72, 9.65], [-0.07, 5.06, 9.71], [-1.43, 7.47, 9.65], [5.27, 0.48, 9.69], [3.87, 2.87, 9.7], [3.52, 6.46, 9.81], [1.15, 7.46, 9.93], [8.12, 0.24, 9.75]]}, "run_times": ["search for forms and paths on the learned potential PET-MAD, 16 runs (95 to 187 atoms): 2 to 3,648 s each on 8 vCPUs (AMD EPYC, Intel Xeon).", "search for forms and paths on the learned potential PET-MAD, 2 runs (186 to 188 atoms): 3,680 to 11,527 s each on 16 vCPUs (AMD EPYC, Intel Xeon).", "force constants on the learned potential PET-MAD, from which DFT's optimiser starts, 12 runs (186 to 187 atoms): 59 to 613 s each on 8 vCPUs (AMD EPYC, Intel Xeon).", "r²SCAN relaxations of forms, paths and saddles in the DFT code, 13 runs (186 to 187 atoms): 19 to 169 s each on one H100.", "r²SCAN single point, with a search for lower electronic states, in the DFT code, 11 runs (186 to 187 atoms): 49 to 70 s each on one H100.", "PBEsol stresses of the perfect crystal, for its lattice, in the DFT code (2 atoms): 13 s on 16 vCPUs (AMD EPYC).", "PBEsol single point, with a search for lower electronic states, in the DFT code, 5 runs (186 to 187 atoms): 30 to 44 s each on one H100.", "RPBE stresses of the perfect crystal, for its lattice, in the DFT code (2 atoms): 13 s on 16 vCPUs (AMD EPYC).", "RPBE single point, with a search for lower electronic states, in the DFT code, 5 runs (186 to 187 atoms): 36 to 45 s each on one H100.", "r²SCAN single point, with a search for lower electronic states, in the DFT code (187 atoms): 47 s on one H200.", "PBEsol single point, with a search for lower electronic states, in the DFT code (187 atoms): 29 s on one H200.", "RPBE single point, with a search for lower electronic states, in the DFT code (187 atoms): 29 s on one H200.", "r²SCAN relaxations of forms, paths and saddles in the DFT code, 8 runs (95 to 96 atoms): 177 to 712 s each on 8 vCPUs (AMD EPYC, AMD EPYC 9755).", "r²SCAN single point, with a search for lower electronic states, in the DFT code, 6 runs (95 to 96 atoms): 584 to 1,465 s each on 8 vCPUs (AMD EPYC, AMD EPYC 9755).", "PBEsol single point, with a search for lower electronic states, in the DFT code, 4 runs (95 to 96 atoms): 355 to 786 s each on 8 vCPUs (AMD EPYC, AMD EPYC 9755).", "RPBE single point, with a search for lower electronic states, in the DFT code, 4 runs (95 to 96 atoms): 338 to 829 s each on 8 vCPUs (AMD EPYC, AMD EPYC 9755)."]}